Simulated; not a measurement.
{"formula": "CaP3", "space_group": "P-1", "property": "relaxed structure and formation energy", "method": {"name": "r²SCAN", "program": "dft", "known_error": "On compounds other than oxides and halides in our tests, it missed measured formation enthalpies by 0.06 eV per atom and volumes by 1.6% on average. Its competing phases and elements may have used any of our builds. Put on one zero, their energies agreed within 0.13 meV per atom in nine of ten, but about one magnetic run in fifty ended in another state."}, "notes": ["The hull is built from a list of measured and predicted phases of these elements, in the same method. Most of those were relaxed by a learned potential and then loosely by DFT, which in a few left the potential's cell as it was.", "A label such as P1 counts that element's sites, in the structure's order.", "The formation energy is relative to fcc Ca and black P (measured enthalpies usually start from red P or else from white P, which lies higher)."], "caution": "Some of these results are doubtful; see the notes after them.", "values": {"formation_energy_eV_per_atom": -0.753, "energy_above_hull_meV_per_atom": 0, "cohesive_energy_eV_per_atom": 3.81, "band_gap_eV": 0.0, "states_at_fermi_level_per_eV_per_atom": 0.004, "unenhanced_sommerfeld_coefficient_mJ_per_K2_per_mol_of_atoms": 0.01, "density_g_per_cm3": 2.72, "volume_Å3_per_atom": 20.27, "magnetic_order": "none", "dimensions_of_bonding": 3, "is_polar": false, "nearest_neighbours_Å": {"P–P": 2.18, "Ca–P": 2.91}, "neighbours": {"Ca": "8 P at 2.91 to 3.28 Å [1 more P at 3.38 Å]", "P1": "2 P at 2.18 and 2.23 Å (105° apart) and 3 Ca (1 at 2.93, 1 at 3.01 and 1 at 3.07 Å)", "P2": "2 P at 2.20 and 2.22 Å (102° apart) and 4 Ca at 2.91 to 3.28 Å", "P3": "3 P (1 at 2.18, 1 at 2.20 and 1 at 2.24 Å) and 1 Ca at 3.03 Å"}, "shortest_distances_of_other_pairs_Å": {"Ca–Ca": 3.71}, "lowest_mixture_of_other_formulas": [{"formula": "CaP4", "space_group": "P2_1/c", "share_of_atoms": 0.729, "formation_energy_eV_per_atom": -0.597, "structure_is_by_analogy": true}, {"formula": "Ca5P8", "space_group": "C2/m", "share_of_atoms": 0.271, "formation_energy_eV_per_atom": -1.081, "structure_is_from": "the Materials Project"}], "energy_above_that_mixture_meV_per_atom": -25}, "structure": {"cell": {"a": 5.592, "b": 5.658, "c": 5.682, "alpha": 69.72, "beta": 79.83, "gamma": 75.07}, "sites": [["Ca", "2i", 0.1775, 0.1404, 0.1447], ["P", "2i", 0.0993, 0.2999, 0.5967], ["P", "2i", 0.3729, 0.675, 0.8933], ["P", "2i", 0.4936, 0.3036, 0.4994]], "relaxed_in": "r²SCAN", "before_relaxation": {"source": "a calculated one from the Materials Project", "space_group": "P-1", "cell": {"a": 5.592, "b": 5.665, "c": 5.683, "alpha": 69.69, "beta": 79.75, "gamma": 75.03}, "sites": [["Ca", "2i", 0.1775, 0.1399, 0.144], ["P", "2i", 0.0998, 0.3007, 0.5954], ["P", "2i", 0.3733, 0.674, 0.893], ["P", "2i", 0.4931, 0.3048, 0.4985]]}}, "notes_on_the_results": {"notes": ["DFT reaches this structure both by itself and after a learned potential has taken the relaxation's first steps. No distortion of lower symmetry was looked for, except any that an order of spins or orbitals brings, so the crystal may be unstable against one.", "The states at the Fermi level are averaged over about 0.1 eV. The mesh of k-points doesn't resolve so few, so they and the Sommerfeld coefficient are only rough.", "Through its 8 P, Ca shares a face with 1 Ca, edges with 4 Ca, and corners with 6 Ca.", "Another structure of this formula, one built by analogy with a form of EuP₃, in space group C2/m, lies 1 meV per atom above the crystal, which counts as a tie, and has nearly the same volume.", "The relaxed crystal is itself among the listed phases, one from the Materials Project, and the Materials Project or the COD lists a sample in its space group.", "No moments survive from a start with parallel spins.", "Any gap is under 0.05 eV, as the valence and conduction bands touch or nearly do. They are at most 0.01 eV apart.", "Its bands, in r²SCAN, touch or overlap only slightly, and that functional can close a real gap."]}, "run_times": {"relaxation_and_ground_state": ["r²SCAN single point, 4 runs (8 atoms): from 7 s (80 k-points, light settings) to 12 s (4×4×4 k-mesh, spin-polarised) on 4 vCPUs (AMD EPYC), summing to 40 s.", "r²SCAN single point (8 atoms, 252 k-points): 7 s on 16 vCPUs (AMD EPYC).", "r²SCAN relaxation, 2 runs (8 atoms): 6 s (120 k-points, 3 steps) and 11 s (140 k-points, 9 steps) on 16 vCPUs (AMD EPYC).", "r²SCAN single point with band energies (8 atoms, 150 k-points, bands at 435 k-points): 8 s on 16 vCPUs (AMD EPYC).", "r²SCAN single point with band energies, 2 runs (8 atoms, 150 k-points): 9 s (bands at 22 k-points) and 10 s (bands at 30 k-points) on 4 vCPUs (AMD EPYC).", "Together these used 12 vCPU-minutes."]}}